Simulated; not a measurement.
{"formula": "Mg2Au4Zn3", "space_group": "C2/m", "property": "electric field gradients and quadrupole couplings", "method": {"name": "r²SCAN", "program": "dft", "known_error": "These runs use's own PAW data, which differ from the ground state's."}, "notes": ["The gradients are for atoms at rest. Vzz is the tensor's principal value of largest size. A coupling is the size of eQVzz/h, for the isotope's tabulated quadrupole moment Q (Stone, IAEA, INDC(NDS)-0833, 2021). A site's number counts its element's sites in the structure's order.", "Spin–orbit coupling is left out, which can move the gradients at and beside Au. In our tests it moved some heavy elements' by next to nothing, and Bi's in Bi₂Se₃ by over half."], "caution": "Some of these results are doubtful; see the notes after them.", "values": {"sites": {"Mg": {"Vzz_1e21_V_per_m2": 0.65, "asymmetry": 0.36, "isotope": "25Mg", "quadrupole_coupling_size_MHz": 3.15, "highest_NQR_line_MHz": 0.922}, "Au1": {"Vzz_1e21_V_per_m2": 3.7, "asymmetry": 0.94, "Vzz_axis": "along b", "isotope": "197Au", "quadrupole_coupling_size_MHz": 48.9, "highest_NQR_line_MHz": 27.9}, "Au2": {"Vzz_1e21_V_per_m2": 6.64, "asymmetry": 0.0, "Vzz_axis": "at 50° to its shortest bond (to Zn)", "isotope": "197Au", "quadrupole_coupling_size_MHz": 87.8, "highest_NQR_line_MHz": 43.9}, "Zn1": {"Vzz_1e21_V_per_m2": 2.07, "asymmetry": 0.41, "isotope": "67Zn", "quadrupole_coupling_size_MHz": 6.11, "highest_NQR_line_MHz": 1.78}, "Zn2": {"Vzz_1e21_V_per_m2": -2.89, "asymmetry": 0.03, "isotope": "67Zn", "quadrupole_coupling_size_MHz": 8.54, "highest_NQR_line_MHz": 2.56}}}, "structure": {"cell": {"a": 8.609, "b": 4.154, "c": 8.473, "beta": 104.13}, "sites": [["Mg", "4i", 0.3139, 0, 0.7794], ["Au", "4i", 0.0345, 0, 0.3404], ["Au", "4i", 0.3492, 0, 0.1129], ["Zn", "2a", 0, 0, 0], ["Zn", "4i", 0.3482, 0, 0.44]], "relaxed_in": "r²SCAN", "starting_structure": "a calculated one from the Alexandria database"}, "ground_state": {"method": "r²SCAN", "program": "dft", "energy_above_hull_meV_per_atom": 38, "magnetic_order": "none"}, "notes_on_the_results": {"notes": ["At Au1, a coarser mesh of k-points changes the gradient by 9%.", "At Au2, a coarser mesh of k-points changes the gradient by 5%.", "By Löwdin's projections in the DFT code, Au1's d orbitals hold 9.79 electrons, and dxy + dx²−y² − (dxz + dyz)/2 − dz² is 0.00, with z along the axis of Vzz; Au2's d orbitals hold 9.80 electrons, and dxy + dx²−y² − (dxz + dyz)/2 − dz² is −0.01, with z along the axis of Vzz. These counts move charge from anions to cations, so they compare only between sites with like neighbours, and to about 0.03 electron. A positive imbalance makes Vzz more positive, but uneven p orbitals, which aren't counted, often outweigh it.", "The gradient at Au1 and Au2 is less sure than the known error says. Those of linear gold(I) were 11 to 38% too small, and those of square-planar gold(III) up to 1.9 mm/s off, most of all where the measured one is near zero.", "At Mg, Zn1 and Zn2, a coarser mesh of k-points may change the gradient by up to a quarter, or by 0.04 × 10²¹ V/m² where it is small.", "Where the asymmetry is near 1, Vzz's sign and axis say little."]}, "run_times": {"this_property": ["r²SCAN single point with electric field gradients (9 atoms, 2,800 k-points): 31 s on 16 vCPUs (Intel Xeon).", "r²SCAN single point with electric field gradients on a coarser k-mesh as a check (9 atoms, 1,296 k-points): 2.0 min on 4 vCPUs (Intel Xeon).", "r²SCAN single point (9 atoms, 576 k-points): 17 s on 16 vCPUs (AMD EPYC).", "Together these used 21 vCPU-minutes."]}}